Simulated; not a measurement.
{"formula": "NaPtAtO6", "space_group": "P312", "property": "relaxed structure and formation energy", "method": {"name": "r²SCAN", "program": "our DFT code", "known_error": "On oxides and halides in our tests, it missed measured formation enthalpies by 0.07 eV per atom and volumes by 1% on average."}, "notes": ["A learned potential took the relaxation's first steps, and DFT finished it. No distortion of lower symmetry was looked for, except any that an order of spins or orbitals brings, so the crystal may be unstable against one.", "The values with spin–orbit coupling rest on a further run, with no atom moved. All the others leave it out. In our tests on six compounds, our DFT code and VASP differed by 0.01 eV per atom on average in the coupling's effect on the formation energy.", "The hull is built from a list of measured and predicted phases of these elements, in the same method. Most of those were relaxed by a learned potential and then loosely by DFT, which in a few left the potential's cell as it was.", "Our list of phases has no other structure of this formula, so none was compared.", "Nearly all the compounds of At from which the hull is built are copies of like elements' compounds, so a missing competing phase is likelier than usual.", "Spin–orbit coupling, left out unless a result names it, is strong in At. In our r²SCAN tests it raised four astatides' formation energies by 0.2 eV per At atom, lowered KAtF₄'s by as much, and narrowed the astatides' gaps by up to 0.9 eV.", "Astatine has no stable isotope, so this crystal is radioactive."], "caution": "Some of these results are doubtful; see the notes after them.", "values": {"formation_energy_eV_per_atom": -0.655, "energy_above_hull_meV_per_atom": 71, "band_gap_eV": 0.9, "gap_is_direct": false, "least_direct_gap_eV": 1.22, "density_g_per_cm3": 7.01, "volume_Å3_per_atom": 13.8, "magnetic_order": "none", "formation_energy_with_spin_orbit_eV_per_atom": -0.593, "band_gap_with_spin_orbit_eV": 0.86, "least_direct_gap_with_spin_orbit_eV": 1.0, "dimensions_of_bonding": 3, "is_polar": false, "nearest_neighbours_Å": {"Pt–O": 1.99, "At–O": 2.05, "Na–O": 2.41}, "neighbours": {"Na": "6 O at 2.41 Å [NaO₆ octahedron]", "Pt": "6 O at 1.99 Å [PtO₆ octahedron, angles 83 to 93°]", "At": "6 O at 2.05 Å", "O": "1 Pt at 1.99 Å, 1 At at 2.05 Å (Pt–O–At 99°) and 1 Na at 2.41 Å"}, "shortest_distances_of_other_pairs_Å": {"Na–Pt": 3.98}, "lowest_mixture_of_other_formulas": [{"formula": "NaAtO3", "space_group": "Pnma", "share_of_atoms": 0.556, "formation_energy_eV_per_atom": -0.925, "structure_is_by_analogy": true}, {"formula": "PtO2", "space_group": "Pnnm", "share_of_atoms": 0.333, "formation_energy_eV_per_atom": -0.625, "structure_is_from": "the Materials Project"}, {"formula": "O2", "space_group": "C2/m", "share_of_atoms": 0.111, "formation_energy_eV_per_atom": -0.028, "structure_is_from": "the Materials Project"}], "energy_above_that_mixture_meV_per_atom": 71}, "structure": {"cell": {"a": 5.325, "c": 5.056}, "sites": [["Na", "1a", 0, 0, 0], ["Pt", "1d", "1/3", "2/3", 0.5], ["At", "1f", "2/3", "1/3", 0.5], ["O", "6l", 0.0098, 0.3671, 0.7146]], "relaxed_in": "r²SCAN", "before_relaxation": {"source": "a guess, made by putting other elements into another crystal's structure, with its cell estimated from like compounds, by learned potentials and a fit to DFT's volumes", "space_group": "P312", "cell": {"a": 5.384, "c": 5.223}, "sites": [["Na", "1a", 0, 0, 0], ["Pt", "1d", "1/3", "2/3", 0.5], ["At", "1f", "2/3", "1/3", 0.5], ["O", "6l", 0.0147, 0.3718, 0.7094]]}}, "notes_on_the_results": {"notes": ["Through its 6 O, Na shares corners with 6 Pt and 6 At. Through its 6 O, Pt shares edges with 3 At, and corners with 6 Na. Through its 6 O, At shares edges with 3 Pt, and corners with 6 Na.", "The formation energy is relative to bcc Na, fcc Pt, solid At₂ (a calculated form, as the solid has never been made) and O₂ molecules.", "The relaxed crystal is itself among the listed phases, one built by analogy with a form of NaPtIO₆.", "No moments survive from a start with parallel spins.", "The band gap is indirect, from M to Γ. The least direct gap lies at H.", "Spin–orbit coupling changes the gap by at most a third, and on average narrows the direct gaps by under a third of the least one, so the bands are taken not to be inverted by it.", "In our tests on compounds of Rh, Ir, Pd, Pt or Au with oxygen or a halogen, so narrow a gap in r²SCAN was typically 45 to 65% narrower than HSE06's, which may itself be too wide."]}, "run_times": {"relaxation_and_ground_state": ["The learned potential PET-MAD, first guess at the structure, which DFT may not use (9 atoms): 14 s on 4 vCPUs (AMD EPYC).", "Our DFT code, r²SCAN single point, 4 runs (9 atoms): from 9 s (5×5×5 k-mesh) to 47 s (81 k-points, spin-polarised) on 4 vCPUs (Intel Xeon), summing to 97 s.", "Our DFT code, r²SCAN relaxation (9 atoms, 150 k-points, 8 steps): 76 s on 4 vCPUs (Intel Xeon).", "Our DFT code, r²SCAN single point with band energies, 3 runs (9 atoms, 6×6×6 k-mesh): from 22 s (bands at 42 k-points) to 39 s (bands at 136 k-points) on 4 vCPUs (Intel Xeon), summing to 95 s.", "Our DFT code, r²SCAN+SOC single point with band energies (9 atoms, 5×5×5 k-mesh, bands at 10 k-points): 47 s on 4 vCPUs (Intel Xeon).", "Our DFT code, r²SCAN+SOC single point with band energies (9 atoms, 5×5×5 k-mesh, with a search for the band edges over many further k-points): 1.8 min on 16 vCPUs (Intel Xeon).", "Together these used 50 vCPU-minutes."]}}